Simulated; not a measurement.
{"formula": "Sr2Ag(PO4)2", "space_group": "C2/m", "property": "orbital make-up of the electronic states", "method": {"name": "r²SCAN, with Löwdin's projections of the states", "program": "our DFT code", "known_error": "In our tests on 61 crystals, our DFT code and VASP agreed within 0.05 eV on a centre and 1 point on a share nine times in ten, but another choice of orbitals often changes a share by 10 to 60% of itself, and typically moves a centre by 0.1 eV, or by 0.3 for an early metal's d and 0.7 for a metal's p."}, "notes": ["Our DFT code projects the states on free atoms' orbitals, made orthogonal by Löwdin's method, and our own script averages over energy, so counts and shares are approximate.", "A shell's centre is the mean energy of the middle 80% of its filled states, over all its element's atoms, and its marks are the means around their 10% and 90% points. Its count includes its share of the bonds, so a formally empty shell has one too.", "What a shell has below the lowest energy that is counted, as in the 2s bands of N, O and F, is left out, so its count can be short.", "Energies are from the valence-band top, and states are counted down to −12 eV. A shell may have gaps between its marks, so its centre is a mean and needn't be a level. Weight in a distant band can pull a mark far out, and the centre too.", "The shares of the highest filled and the lowest empty state are means over any states that are degenerate with them. Those within 0.3 eV can differ, since a flatter band nearby can outweigh that state.", "The rest of the states lies in shells that aren't named, such as most elements' outer s, or in no orbital, as between the atoms. Most metals' empty p shells aren't projected on, so their neighbours' counts and shares take in part of that weight.", "The empty d shell of Sr is projected on for the shares, and not for the counts.", "The d shell of Sr is wide enough to take in part of the neighbours' states, so its weight in the filled states can be too high.", "The remaining notes are on the crystal's structure and ground state.", "r²SCAN can choose the wrong magnetic order, or give one to a crystal that really has none."], "caution": "The crystal's structure or ground state is in some doubt; see the notes after the results.", "values": {"filled_shells": {"Ag 4d": {"electrons_per_atom": 9.4, "centre_eV": -3.31, "lower_mark_eV": -5.6, "upper_mark_eV": -1.6}, "P 3p": {"electrons_per_atom": 1.0, "centre_eV": -5.48, "lower_mark_eV": -6.4, "upper_mark_eV": -3.2}, "O 2p": {"electrons_per_atom": 5.1, "centre_eV": -3.31, "lower_mark_eV": -6.5, "upper_mark_eV": -1.2}}, "shares_within_0.3_eV_of_the_valence_band_top_percent": {"O 2p": 60, "Ag 4d": 34, "Sr 4d": 1, "P 3p": 1, "the rest": 4}, "shares_within_0.3_eV_of_the_conduction_band_bottom_percent": {"O 2p": 48, "Ag 4d": 45, "P 3p": 1, "Sr 4d": 1, "the rest": 5}, "shares_of_the_highest_filled_state_percent": {"O 2p": 63, "Ag 4d": 32, "Sr 4d": 1, "P 3p": 1, "the rest": 3}, "shares_of_the_lowest_empty_state_percent": {"Ag 4d": 48, "O 2p": 44, "Sr 4d": 1, "P 3p": 1, "the rest": 6}}, "structure": {"cell": {"a": 11.746, "b": 5.24, "c": 6.52, "beta": 105.82}, "sites": [["Ag", "2a", 0, 0, 0], ["Sr", "4i", 0.33, 0, 0.2847], ["P", "4i", 0.3509, 0, 0.7846], ["O", "4i", 0.2286, 0, 0.6227], ["O", "4i", 0.4498, 0, 0.6754], ["O", "8j", 0.1424, 0.2636, 0.0667]], "relaxed_in": "r²SCAN", "starting_structure": "a calculated one, made by putting other elements into a structure from the Materials Project or the Crystallography Open Database and relaxing it with the learned potential PET-OMat"}, "ground_state": {"method": "r²SCAN", "program": "our DFT code", "energy_above_hull_meV_per_atom": 4, "magnetic_order": "antiferromagnetic"}, "notes_on_the_results": {"notes": ["The remaining notes are on the crystal's structure and ground state.", "Without a U, the gap in r²SCAN of a compound with moments on an open d shell can be several times too narrow."]}, "run_times": {"this_property": ["Our DFT code, r²SCAN single point with density of states, 2 runs (26 atoms, 75 k-points, 486-point k-mesh for the density of states, spin-polarised): 94 s to 2.7 min each on 16 vCPUs (AMD EPYC).", "Of these, the runs added for the analysis of the shells (methods run: r²SCAN) used 25 vCPU-minutes.", "Of these, the runs added for the analysis of the band edges (methods run: r²SCAN) used 43 vCPU-minutes.", "A calculation may also rest on runs that weren't added for it."]}}